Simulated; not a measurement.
{"formula": "Ti2RuGe2", "space_group": "P4/mbm", "property": "Bader charges", "method": {"name": "r²SCAN, with Bader's analysis of the density", "program": "our DFT code", "known_error": "In our tests on over 100 crystals, our DFT code's and VASP's mean charges of an element differed by 0.01 e in the median, and by about 0.3 e at most, in perchlorates, where our DFT code's match a calculation with all the electrons."}, "notes": ["A Bader charge is not an oxidation state: in a salt it's usually smaller, and in an alloy it also counts how the atoms share the space.", "Our own script averages the atoms' charges, and gives any maximum of the density on a bond between two like atoms of a non-metal or metalloid to those atoms.", "Electrons between the atoms, as in an electride, count as an atom's unless the density has a maximum there."], "values": {"mean_charges_e": {"Ti": 1.36, "Ru": -0.88, "Ge": -0.92}, "mean_basin_volumes_Å3": {"Ti": 10.7, "Ru": 20.1, "Ge": 17.7}}, "structure": {"cell": {"a": 6.327, "c": 3.846}, "sites": [["Ti", "4g", 0.1677, 0.6677, 0], ["Ru", "2b", 0, 0, 0.5], ["Ge", "4h", 0.361, 0.861, 0.5]], "relaxed_in": "r²SCAN", "starting_structure": "a calculated one from the Alexandria database"}, "ground_state": {"method": "r²SCAN", "program": "our DFT code", "energy_above_hull_meV_per_atom": 83, "magnetic_order": "none"}, "run_times": {"this_property": ["Our DFT code, r²SCAN single point with Bader charges (10 atoms, 576 k-points): 20 s on 4 vCPUs (AMD EPYC)."]}}